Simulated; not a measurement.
{"formula": "Ni2SnTe2", "space_group": "P6_3/mmc", "property": "relaxed structure and formation energy", "method": {"name": "r²SCAN+rVV10", "program": "dft", "known_error": "On layered crystals in our tests, it missed measured formation enthalpies by 0.08 eV per atom and volumes by 1.9% on average. Its competing phases and elements may have used any of our builds. Put on one zero, their energies agreed within 0.13 meV per atom in nine of ten, but about one magnetic run in fifty ended in another state."}, "notes": ["A learned potential took the relaxation's first steps, and DFT finished it. No distortion of lower symmetry was looked for, except any that an order of spins or orbitals brings, so the crystal may be unstable against one.", "The values with spin–orbit coupling rest on a further run, with no atom moved. All the others leave it out.", "The hull is built from a list of measured and predicted phases of these elements, in the same method. Most of those were relaxed by a learned potential and then loosely by DFT, which in a few left the potential's cell as it was.", "In our tests the cohesive energies of 22 transition metals missed by 0.4 eV per atom on average, and a compound carries its elements' errors in proportion.", "The states at the Fermi level are averaged over about 0.1 eV.", "The formation energy is relative to ferromagnetic fcc Ni, grey Sn and trigonal Te.", "Our list of phases has no other structure of this formula, so none was compared."], "structure": {"cell": {"a": 3.866, "c": 15.957}, "sites": [["Ni", "4e", 0, 0, 0.1665], ["Sn", "2c", "1/3", "2/3", 0.25], ["Te", "4f", "1/3", "2/3", 0.5909]], "relaxed_in": "r²SCAN+rVV10", "before_relaxation": {"source": "a calculated one, made by putting other elements into a structure from the Materials Project or the Crystallography Open Database and relaxing it with the learned potential PET-OMat", "space_group": "P6_3/mmc", "cell": {"a": 3.911, "c": 15.799}, "sites": [["Ni", "4e", 0, 0, 0.1652], ["Sn", "2c", "1/3", "2/3", 0.25], ["Te", "4f", "1/3", "2/3", 0.5892]]}}, "values": {"formation_energy_eV_per_atom": -0.286, "energy_above_hull_meV_per_atom": 0, "cohesive_energy_eV_per_atom": 3.94, "band_gap_eV": 0.0, "states_at_fermi_level_per_eV_per_atom": 0.61, "unenhanced_sommerfeld_coefficient_mJ_per_K2_per_mol_of_atoms": 1.44, "density_g_per_cm3": 7.9, "volume_Å3_per_atom": 20.66, "magnetic_order": "none", "formation_energy_with_spin_orbit_eV_per_atom": -0.281, "band_gap_with_spin_orbit_eV": 0.0, "states_at_fermi_level_with_spin_orbit_per_eV_per_atom": 0.62, "dimensions_of_bonding": 2, "is_polar": false, "nearest_neighbours_Å": {"Ni–Te": 2.54, "Ni–Sn": 2.6}, "neighbours": {"Ni": "3 Te at 2.54 Å, 3 Sn at 2.60 Å and 1 Ni at 2.66 Å", "Sn": "6 Ni at 2.60 Å", "Te": "3 Ni at 2.54 Å"}, "shortest_distances_of_other_pairs_Å": {"Sn–Sn": 3.87}, "lowest_mixture_of_other_formulas": [{"formula": "NiSnTe", "space_group": "Pbca", "share_of_atoms": 0.554, "formation_energy_eV_per_atom": -0.284, "structure_is_by_analogy": true}, {"formula": "Ni3Te4", "space_group": "Fd-3m", "share_of_atoms": 0.323, "formation_energy_eV_per_atom": -0.23, "structure_is_by_analogy": true}, {"formula": "Ni5SnTe2", "space_group": "I4/mmm", "share_of_atoms": 0.123, "formation_energy_eV_per_atom": -0.213, "structure_is_from": "Alexandria"}], "energy_above_that_mixture_meV_per_atom": -28}, "notes_on_the_results": {"notes": ["Through its 3 Te, Ni shares corners with 6 Ni (Ni–Te–Ni 99°). That count leaves out Sn.", "The strongest bonds, judged by their lengths, form layers, and the shortest contact between those is Te–Te at 3.66 Å.", "The relaxed crystal is itself among the listed phases, one built by analogy with a form of Ni₂SbTe₂.", "No lower state came from starting with parallel or opposed spins."]}, "run_times": {"relaxation_and_ground_state": ["The learned potential PET-OMat, first guess at the structure, which DFT may not use (10 atoms): 10 s on 4 vCPUs (AMD EPYC).", "r²SCAN+rVV10 single point, 9 runs (10 atoms): from 6 s (243 k-points, light settings) to 30 s (243 k-points, spin-polarised, light settings) on 4 vCPUs, summing to 2.5 min.", "r²SCAN+rVV10 single point, 2 runs (20 atoms, 150 k-points, spin-polarised, light settings): 3 to 4 s each on one H100 GPU.", "r²SCAN+rVV10 relaxation, 2 runs (10 atoms): 24 s (676 k-points, 6 steps) and 35 s (300 k-points, 7 steps) on 4 vCPUs.", "r²SCAN+rVV10 single point with band energies (10 atoms, 300 k-points, bands at 123 k-points): 2.3 min on 4 vCPUs (AMD EPYC 7R43).", "r²SCAN+rVV10 single point with density of states (10 atoms, 128 k-points, 1,024-point k-mesh for the density of states): 23 s on 4 vCPUs (Intel Xeon 6975P-C).", "r²SCAN+rVV10+SOC single point with density of states (10 atoms, 128 k-points, 1,024-point k-mesh for the density of states): 82 s on 4 vCPUs (Intel Xeon 6975P-C).", "Together these used 31 vCPU-minutes and 7 s of an H100."]}}